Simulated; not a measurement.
{"formula": "La2O3", "space_group": "R-3c", "property": "elastic stiffness", "method": {"name": "r²SCAN, from the stresses under strains of about 1% with the atoms relaxed, at 0 K", "program": "dft", "known_error": "In our tests of r²SCAN on semiconductors and insulators without moments, the bulk modulus was typically 6% from the measured one (167 crystals), and the shear modulus 4%, mostly too high (57)."}, "notes": ["The constants are the independent ones, in Voigt's notation, with x along a and y in the plane of a and b.", "The first three moduli are a polycrystal's, as Hill's means of Reuss's and Voigt's bounds, and they give the sound speeds and the Debye temperature. The hydrostatic bulk modulus is a single crystal's, in the limit of zero pressure. The minimum conductivity is Cahill's estimate of what vibrations alone would carry in the same solid fully disordered, at high temperature, and isn't the crystal's.", "An elastically stable crystal can still have unstable vibrations.", "The remaining notes are on the crystal's structure and ground state.", "The gap in r²SCAN is typically 20 to 30% too narrow, by our tests."], "structure": {"cell": {"a": 6.251, "c": 15.628}, "sites": [["La", "12c", 0, 0, 0.1374], ["O", "18e", 0.2856, 0, 0.25]], "relaxed_in": "r²SCAN", "starting_structure": "a calculated one from the Alexandria database"}, "values": {"bulk_modulus_GPa": 106, "shear_modulus_GPa": 41.6, "young_modulus_GPa": 110, "poisson_ratio": 0.33, "elastically_stable": true, "elastic_constants_GPa": {"C11": 212, "C12": 121, "C13": 69.9, "C33": 105, "C44": 39.4, "C14": 3.8}, "density_g_per_cm3": 6.14, "hydrostatic_bulk_modulus_GPa": 95.7, "bulk_modulus_bounds_GPa": [95.7, 117], "shear_modulus_bounds_GPa": [40.5, 42.7], "universal_anisotropy_index": 0.48, "bulk_over_shear_modulus": 2.55, "young_moduli_along_x_y_z_GPa": [131, 131, 75.8], "linear_compressibilities_along_x_y_z_per_TPa": [1.4, 1.4, 7.64], "longitudinal_sound_speed_km_per_s": 5.13, "transverse_sound_speed_km_per_s": 2.6, "mean_sound_speed_km_per_s": 2.92, "debye_temperature_K": 334, "minimum_lattice_thermal_conductivity_W_per_m_K": 0.85}, "measured": ["Measured on La2O3 (P-3m1): Debye temperature 433 K.", "Measured on La2O3 (A-type hexagonal, P-3m1): bulk modulus 113 GPa.", "Measured on La2O3 (P-3m1): bulk modulus 102 GPa (powder, high-pressure X-ray diffraction).", "Measured on La2O3 (P-3m1): density 6.51 g/cm³ (theoretical full density).", "Measured on La2O3 (hexagonal, P-3m1): density 6.51 g/cm³ (X-ray)."], "ground_state": {"method": "r²SCAN", "program": "dft", "energy_above_hull_meV_per_atom": 51, "magnetic_order": "none"}, "notes_on_the_results": {"notes": ["The remaining notes are on the crystal's structure and ground state.", "The crystal lies 51 meV per atom above another structure of this formula, one from the Materials Project in space group P-3m1."]}, "run_times": {"this_property": ["r²SCAN relaxation in a fixed cell for the elastic constants, 4 runs (10 atoms, 5×5×5 k-mesh, 4 steps): 9 to 11 s each on 16 vCPUs (AMD EPYC), summing to 41 s."]}}